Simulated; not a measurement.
{"formula": "TlScSnCl6", "space_group": "P312", "property": "electric field gradients and quadrupole couplings", "method": {"name": "r²SCAN+rVV10", "program": "dft", "known_error": "In our tests on 74 crystals, 83 quadrupole couplings of various elements lay typically 10% from the measured ones, and within 25% four times in five, though small ones can be far off."}, "notes": ["The gradients are for atoms at rest. Vzz is the tensor's principal value of largest size. A coupling is the size of eQVzz/h, for the isotope's tabulated quadrupole moment Q (Stone, IAEA, INDC(NDS)-0833, 2021).", "Spin–orbit coupling is left out, which can move the gradients at and beside Tl and Sn. In our tests it moved some heavy elements' by next to nothing, and Bi's in Bi₂Se₃ by over half.", "We haven't compared a gradient at Tl with measurement, so the known error doesn't cover it.", "The remaining notes are on the crystal's structure and ground state.", "The gap of a halide in r²SCAN+rVV10 is typically 25 to 35% too narrow, by our tests."], "structure": {"cell": {"a": 7.027, "c": 6.415}, "sites": [["Tl", "1a", 0, 0, 0], ["Sc", "1d", "1/3", "2/3", 0.5], ["Sn", "1f", "2/3", "1/3", 0.5], ["Cl", "6l", 0.0346, 0.3887, 0.2731]], "relaxed_in": "r²SCAN+rVV10", "starting_structure": "a calculated one from the Alexandria database"}, "values": {"sites": {"Tl": {"Vzz_1e21_V_per_m2": 0.23, "asymmetry": 0.0}, "Sc": {"Vzz_1e21_V_per_m2": -0.135, "asymmetry": 0.0, "isotope": "45Sc", "quadrupole_coupling_size_MHz": 0.718, "highest_NQR_line_MHz": 0.154}, "Sn": {"Vzz_1e21_V_per_m2": 2.3, "asymmetry": 0.0}, "Cl": {"Vzz_1e21_V_per_m2": -5.92, "asymmetry": 0.25, "Vzz_axis": "at 85° to its shortest bond (to Sc)", "isotope": "35Cl", "quadrupole_coupling_size_MHz": 11.7, "highest_NQR_line_MHz": 5.91}}}, "ground_state": {"method": "r²SCAN+rVV10", "program": "dft", "energy_above_hull_meV_per_atom": 43, "magnetic_order": "none"}, "notes_on_the_results": {"notes": ["By Löwdin's projections, Cl's p orbital along the axis of Vzz holds 1.90 electrons, and the two across it 1.78 each on average. These counts move charge from anions to cations, so they compare only between sites with like neighbours, and to about 0.03 electron. In our tests an imbalance of under 0.2 electron followed the gradient poorly."]}, "run_times": {"this_property": ["r²SCAN+rVV10 single point with electric field gradients (9 atoms, 150 k-points): 26 s on 4 vCPUs (Intel Xeon).", "r²SCAN+rVV10 single point (9 atoms, 150 k-points): 31 s on 4 vCPUs (Intel Xeon).", "Together these used 3.8 vCPU-minutes."]}}